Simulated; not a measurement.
{"formula": "RbTiO(PO4)", "space_group": "Pna2_1", "property": "point defect", "of": {"defect": "Nb on Ti's site", "site": ["Ti", "4a", 0.1287, 0.4986, 0.5675]}, "method": {"name": "HSE06 supercell at one k-point, with the atoms held where r²SCAN left them after a search in PBEsol, and corrected for its size", "program": "VASP 6.6.1, with our DFT code for the band gap and the permittivities, and pydefect 0.10.1 for the correction"}, "notes": ["Charges from +1 to −1 were calculated, in a supercell of 128 atoms whose images lie 12.4 Å apart. There, at one mean-value k-point, away from Γ, VASP relaxed eleven defect structures with PBEsol, and then, with r²SCAN, the best at each charge that the defect held. A relaxation stops, often at its first step in the second functional, once it is predicted to gain under 4 meV more in the first or 8 meV in the second, and that gain is counted. One that runs out of steps may have up to 50 meV left. The size correction (after Kumagai and Oba) uses a static permittivity of 13 to 28 by axis. Of two sites it is on the one that is lowest at a charge of +1, by 0.17 eV in PBEsol. Its other charges were started only there, and on another site its levels may differ.", "Only the nearest neighbours are listed, so longer bonds may be left out.", "In such a compound of Ti, HSE06's gap may be too wide as well as too narrow, and the levels' depths err with it.", "The remaining notes are on the crystal's structure and ground state.", "In a wide-gap oxide of Ti, V, Nb, Ta, Mo or W, the gap in r²SCAN is typically 0 to 15% below the measured edge of absorption, by our tests."], "caution": "Some of these results are doubtful; see the notes after them.", "values": {"host_band_gap_eV": 4.79, "stable_charges": [1, 0], "transition_levels": [{"charges": "+1/0", "above_valence_band_eV": 3.99, "below_conduction_band_eV": 0.8}]}, "structure": {"cell": {"a": 12.981, "b": 6.525, "c": 10.551}, "sites": [["Rb", "4a", 0.1064, 0.1912, 0], ["Rb", "4a", 0.1165, 0.7828, 0.2487], ["Ti", "4a", 0.1287, 0.4986, 0.5675], ["Ti", "4a", 0.2466, 0.7622, 0.817], ["P", "4a", 0.0004, 0.3351, 0.3123], ["P", "4a", 0.1799, 0.0029, 0.5602], ["O", "4a", 0.0138, 0.4804, 0.4244], ["O", "4a", 0.0139, 0.5388, 0.6894], ["O", "4a", 0.095, 0.8035, 0.8337], ["O", "4a", 0.0978, 0.203, 0.292], ["O", "4a", 0.1133, 0.1922, 0.5887], ["O", "4a", 0.1141, 0.8136, 0.5301], ["O", "4a", 0.2208, 0.4589, 0.4306], ["O", "4a", 0.2227, 0.5511, 0.6837], ["O", "4a", 0.249, 0.4596, 0.1742], ["O", "4a", 0.2488, 0.5438, 0.9449]], "relaxed_in": "r²SCAN", "starting_structure": "a measured one from the Crystallography Open Database"}, "ground_state": {"method": "r²SCAN", "program": "our DFT code", "energy_above_hull_meV_per_atom": 0, "magnetic_order": "none"}, "notes_on_the_results": {"notes": ["VASP then ran HSE06 on two of the defect's structures and on the perfect cell, with the atoms held. Those are the states that were stable in r²SCAN or might become so, with any other spin that lay lowest in PBEsol but that neither of the two could hold, and the hybrid hasn't tested any other charge. The valence-band top is the perfect cell's highest level, moved by r²SCAN's step from its k-point to the true top, and the gap of 4.8 eV is HSE06's by our DFT code.", "As the Fermi level rises through the gap, the defect's charge goes from +1 to 0. (+1/0) lies 3.99 eV above the valence-band top and 0.80 eV below the conduction-band bottom. No negative state was found to be stable in the gap.", "Counting from the valence-band top, the study from r²SCAN's energies, in the same gap, has (+1/0) at 3.98 eV.", "At a charge of +1, it has 6 O at 1.84 to 2.13 Å, where Ti had 6 O at 1.76 to 2.13 Å. At a charge of 0, with one unpaired electron and 64% of the atoms' spin on two Ti, it has 6 O at 1.84 to 2.16 Å, where Ti had 6 O at 1.76 to 2.13 Å.", "At a charge of 0, HSE06 leaves a force of 1.2 eV/Å, net of any in the perfect cell, on an atom, so that state might gain up to some tenths of an eV by relaxing.", "Where Nb has a partly filled d or f shell, its levels are less sure, since its structures and spins come from semilocal functionals, and a hybrid too can misplace such a shell. At a charge of −1 the extra electrons spread widely from each of the search's usual starting structures that settled in PBEsol, whose conduction band lies too low. A DX centre isn't ruled out."], "on_the_method": {"known_error": "Twenty donors' levels were 0.13 eV from measured ones on average, but the eight deeper than 0.1 eV were 0.3 off and the worst 1.2."}}, "run_times": {"this_property": ["Our DFT code, r²SCAN single point (64 atoms, 12 k-points): 22 s on 4 vCPUs (AMD EPYC).", "Our DFT code, HSE06 single point (64 atoms, 8 k-points): 4.4 min on 32 vCPUs (Intel Xeon).", "Our DFT code, r²SCAN single point with band energies (64 atoms, 45 k-points, bands at 4 k-points): 23 s on 16 vCPUs (AMD EPYC).", "Our DFT code, r²SCAN DFPT Γ-point phonons, permittivity and Born charges with their ground state (64 atoms, 12 k-points, further k-points of its own for the field's response): 13 min on 16 vCPUs (Intel Xeon).", "pydefect, finite-size charge corrections, 12 runs: 2 to 3 s each on 4 vCPUs, summing to 27 s.", "Its runs, timed or not, include those on the perfect crystal, and the semilocal search for the defect's structures."]}}